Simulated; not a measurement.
{"fragment": "PF3", "formula": "PF3", "covered_by": "Si*, 16 in the cell, or 10.1 a nm²", "face": "PtSi(011)", "about": "Part of a network of reactions for the thermal atomic layer deposition of PtSi on itself. The slab was cut from the crystal at rev-vdW-DF2's lattice (a = 5.657, b = 3.626, c = 5.967 Å), and is 8.2 Å thick, with its lowest 50% of atoms held and Si outermost. In rev-vdW-DF2 it had the lowest surface energy of 37 endings of 9 low-index faces that aren't polar, each in its smallest cell, at chemical potentials midway between those of the film's equilibria with its two neighbouring solids. In rev-vdW-DF2's tests of this slab with Cl, CO and an adatom, a finer k-mesh than the energies' moved an energy of adsorption by up to 0.02 eV (1.4%), and more held layers by 0.11 eV (9.7%), where the percentages are of those energies' mean size.", "method": "Plane-wave PAW DFT in our DFT code. rev-vdW-DF2 made the structures and vibrations, from starts that learned potentials proposed, and r²SCAN+rVV10, optB88-vdW and RPBE are single points on those structures. optB88-vdW is close kin to rev-vdW-DF2, so their agreement shows little. RPBE has no dispersion, so it binds large fragments too weakly, to the slab and to each other. A star marks what is adsorbed. Energies are electronic, with no zero-point energy unless they say so. PET-MAD ran with D3 dispersion. The slab is Pt48Si48, with its lowest 48 atoms held, in a cell of 1.58 nm² by 27.5 Å, with a dipole correction. Its k-mesh is 2×2 shifted for structures and 2×2 shifted for energies, which are extrapolated from a Gaussian smearing of 0.2 eV. Each energy had a search for lower electronic states. rev-vdW-DF2's also tested for a magnet, and the other methods have spin only where it found one. In a bond or a structure the slab's atoms are marked (s) and the layer's (l), and z is from the slab's highest atom under the layer alone. Atoms count as bonded within 1.22 times the sum of their covalent radii plus 0.1 Å, and hollows of different stacking aren't told apart. Wavenumbers are with the slab held still, so by the reduced mass the stretch of a bond to one of its atoms is too low, by up to about half where that atom is much the lighter. The layer is held still too, so the stretch of a heavy atom's bond to one of its light atoms can be several times too low. The layer serves as the surface. Its atoms stay near their places in the lowest arrangement found in which all touch the slab, and none of the slab's moves by over about 1.8 Å. Each energy is taken against that layer alone. Whatever the equation names is added to the whole layer. Whether such a layer would form, or last at a process's temperature, isn't tested here.", "the_layer_alone_in_rev-vdW-DF2": {"copies_by_their_bonds": {"Si to 2 Pt and 1 Si": 7, "Si to 1 Pt and 1 Si": 6, "Si to 1 Pt": 1, "Si to 1 Pt and 2 Si": 1, "Si to 2 Pt": 1}, "contacts_of_bonding_length_between_copies": {"Si–Si": 17}}, "known_errors": ["Against 9 binding energies of H, O and small molecules on Ru, Rh and Ir, derived from measurements, the mean absolute error was 0.33 eV (29% of the mean size) in rev-vdW-DF2, 0.49 (43%) in r²SCAN+rVV10, 0.33 (29%) in optB88-vdW and 0.29 (25%) in RPBE. In rev-vdW-DF2, all of them were too strong. RPBE's error is mostly that of NH₃ and two alkanes, which it binds too weakly or not at all. In rev-vdW-DF2, 7 differences between them of over 0.2 eV (0.61 on average) were 25% off, and 100% had the right sign. So rev-vdW-DF2 missed our pass mark (0.2 eV and 25%, with differences under 50% off and 85% right in sign). Trends between faces are barely tested. No measured case had a halogen, a precursor or a large ligand, or was on Mo or a compound.", "That check is of clean faces. Among spectators only two values were checked, water's binding among O on Ru and CO's barrier to burning among O on Rh (with 0.44 of a layer, against the measured 0.5), and the mean absolute error was 0.18 eV (20% of the mean size) in rev-vdW-DF2, 0.33 (37%) in r²SCAN+rVV10, 0.18 (21%) in optB88-vdW and 0.27 (30%) in RPBE. These are too few for a pass.", "A lower arrangement may exist. A fragment that is no step's reactant has seldom had such a start.", "Of 161 random states and tops on covered faces, a search twice as long from another seed found one lower by over 0.1 eV for 29 (18%), by 1.12 eV at most, and only a higher one for 25. It found one for 1 of the 2 that had none.", "In 14 random cases with no spin in the narrower cells, VASP's r²SCAN+rVV10 gave the saddles' heights over their two ends within 0.008 eV of this program's on average (1.0% of their mean size), and 0.04 eV at worst."], "search": "The learned potential PET-MAD relaxed 112 starts, and then 64 changes to the lowest. Another learned potential relaxed the lowest again, with more starts. DFT relaxed 5 of the proposed structures.", "reaction": "PF3(g) → PF3*", "its_energy_eV": {"covered": {"rev-vdW-DF2": -0.3, "r²SCAN+rVV10": -0.35, "optB88-vdW": -0.36, "RPBE": 0.15, "range": "0.51 eV, 176% of their mean size (0.06 eV without RPBE)", "signs": "differ, but only by RPBE's"}, "clean": {"rev-vdW-DF2": -0.45, "r²SCAN+rVV10": -0.71, "optB88-vdW": -0.45, "RPBE": 0.21}}, "rise_from_the_clean_face_eV": {"rev-vdW-DF2": 0.15, "r²SCAN+rVV10": 0.37, "optB88-vdW": 0.1, "RPBE": -0.06, "range": "0.43 eV, 253% of their mean size (0.27 eV without RPBE)", "signs": "differ, but only by RPBE's"}, "in_rev-vdW-DF2": {"bonded": "no bond to the slab", "bonded_on_the_clean_face": "P to 1 Pt", "bonds_to_the_slab_Å": "none, and the nearest contact is 3.54 Å", "own_bonds_Å": {"F1–P2": 1.6, "P2–F3": 1.6, "P2–F4": 1.6}, "bader_charge_e": -0.09, "bader_charges_e": {"F1": -0.8, "P2": 2.31, "F3": -0.8, "F4": -0.8}, "work_function_eV": {"the_layer_alone": 4.59, "with_it": 4.89}, "wavenumbers_cm-1": "19 30 34 40 54 75 316 320 443 773 776 796", "structure_Å": "F1 0.00 0.00 4.29; P2 -0.84 -1.10 3.49; F3 -2.15 -1.04 4.41; F4 -0.19 -2.39 4.17"}, "notes": ["PF3* is bound differently on the clean face (P to 1 Pt), so the two faces' values are of unlike states."], "run_times": ["a search for a fragment's layers with the learned potential PET-MAD (124 atoms): 2,722 s on 16 vCPUs (AMD EPYC).", "anneals by molecular dynamics, and relaxations with a learned potential, and not DFT (112 atoms): 115 s on one shared H100.", "relaxations with a learned potential, and not DFT, 2 runs (112 to 116 atoms): 2 to 13 s each on one shared H100.", "rev-vdW-DF2 relaxation of a slab in our DFT code, 9 runs (112 to 116 atoms): 131 to 748 s each on 16 vCPUs (AMD EPYC, Intel Xeon).", "rev-vdW-DF2 single point on a slab in our DFT code, with a search for lower electronic states, 5 runs (112 to 116 atoms): 41 to 562 s each on 16 vCPUs (AMD EPYC, Intel Xeon).", "a search for a fragment's poses with the learned potential PET-MAD (116 atoms): 795 s on 16 vCPUs (AMD EPYC).", "r²SCAN+rVV10 single point on a slab in our DFT code, with a search for lower electronic states, 2 runs (112 to 116 atoms): 226 to 230 s each on 16 vCPUs (AMD EPYC, Intel Xeon).", "optB88-vdW single point on a slab in our DFT code, with a search for lower electronic states, 2 runs (112 to 116 atoms): 47 to 95 s each on 16 vCPUs (AMD EPYC).", "RPBE single point on a slab in our DFT code, with a search for lower electronic states, 2 runs (112 to 116 atoms): 39 to 41 s each on 16 vCPUs (AMD EPYC, Intel Xeon).", "rev-vdW-DF2 force constants of an adsorbate by finite differences in our DFT code (116 atoms): 1,404 s on 16 vCPUs (Intel Xeon)."]}